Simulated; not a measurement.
{"formula": "MgNiSiO4", "space_group": "Pnma", "property": "band gap", "method": {"name": "HSE06, without phonons or spin–orbit coupling", "program": "dft", "known_error": "In our tests on 44 magnetic insulators of 3d metals, HSE06 missed the measured gap, mostly an edge of absorption, by 0.7 eV on average, and was usually too wide."}, "notes": ["Excitations within a partly filled d shell can absorb light far below this gap.", "Coordinates of k are in the reciprocal axes of the conventional cell.", "The remaining notes are on the crystal's structure and ground state.", "r²SCAN+U can choose the wrong magnetic order, or give one to a crystal that really has none."], "caution": "The crystal's structure or ground state is in some doubt; see the notes after the results.", "values": {"band_gap_eV": 5.57, "gap_type": "indirect", "valence_top_at": "Γ", "conduction_bottom_at": "zone-boundary point k = (0, 0.5, 0.5)", "least_direct_gap_eV": 5.66, "least_direct_gap_at": "zone-boundary point k = (0, 0.5, 0.5)", "sizes_of_the_largest_moments_within_atomic_spheres_μB": {"Ni": 1.73}}, "structure": {"cell": {"a": 10.073, "b": 5.961, "c": 4.755}, "sites": [["Mg", "4a", 0, 0, 0], ["Ni", "4c", 0.2262, 0.25, 0.4954], ["Si", "4c", 0.405, 0.25, 0.9288], ["O", "4c", 0.0538, 0.25, 0.7208], ["O", "4c", 0.4092, 0.25, 0.2681], ["O", "8d", 0.1639, 0.5313, 0.2768]], "relaxed_in": "r²SCAN+U (U = 2.4 eV on Ni)", "starting_structure": "a calculated one from the Materials Project"}, "ground_state": {"method": "r²SCAN+U", "program": "dft", "energy_above_hull_meV_per_atom": 29, "band_gap_eV": 4.38, "magnetic_order": "antiferromagnetic"}, "notes_on_the_results": {"notes": ["The remaining notes are on the crystal's structure and ground state.", "The crystal lies 29 meV per atom above another structure of this formula, one from OQMD in space group Pnma too but with its atoms arranged differently."]}, "run_times": {"this_property": ["HSE06 single point with band energies (28 atoms, 16 k-points, bands at 4 k-points, spin-polarised): 71 s on 16 vCPUs (AMD EPYC)."]}}